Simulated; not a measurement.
{"series": "Responses to fields and strains: AlN with n Yb on cation sites, in a cell of 48 formula units, stress-free", "what_changes": "the number n", "about": "These values are gathered from the members' own records, and the series may have further members that aren't given here. A pair of members is compared in the methods that have both. The methods disagree on it if two put it in opposite orders, each by more than any stated margin, and it's otherwise too close to tell if one is within that margin. Signs are counted likewise. A percentage is null where the mean size is within the margin. Agreement between methods doesn't show that they're right.", "quantities": [{"quantity": "the wurtzite phase's static permittivity along c", "methods_and_checks": ["DFT, for one domain at 0 K, from structures that the learned potential PET-MAD proposed. Each functional has its own relaxations. Against measurements, the static permittivity of stress-free cells in r²SCAN+rVV10 had errors of −35 to +15% (9 values) in AlN and its alloys."], "members": [{"member": "n = 0 (Al48N48)", "r²SCAN+rVV10": 9.15, "r²SCAN": 9.17, "PBEsol": 9.79, "LDA": 9.53, "HSE06": 9.15}, {"member": "n = 2 (Al46Yb2N48)", "r²SCAN+rVV10": 9.51, "r²SCAN": 9.53, "PBEsol": 10.16, "LDA": 9.9, "HSE06": 9.51}, {"member": "n = 4 (Al44Yb4N48)", "r²SCAN+rVV10": 10.01, "r²SCAN": 10.03, "PBEsol": 10.68, "LDA": 10.41, "HSE06": 10.01}, {"member": "n = 8 (Al40Yb8N48)", "r²SCAN+rVV10": 10.84, "r²SCAN": 10.87, "PBEsol": 11.53, "LDA": 11.26, "HSE06": 10.85}, {"member": "n = 12 (Al36Yb12N48)", "r²SCAN+rVV10": 11.68, "r²SCAN": 11.72, "PBEsol": 12.38, "LDA": 12.13, "HSE06": 11.69}, {"member": "n = 16 (Al32Yb16N48)", "r²SCAN+rVV10": 12.47, "r²SCAN": 12.5, "PBEsol": 13.19, "LDA": 12.93, "HSE06": 12.5}], "agreement": {"margin": 0.05, "all methods": {"on_each_member's_sign": {"agree": 6, "disagree": 0}, "on_each_pair's_order": {"agree": 15, "disagree": 0}}, "r²SCAN against r²SCAN+rVV10": {"on_each_member's_sign": {"agree": 6, "disagree": 0}, "on_each_pair's_order": {"agree": 15, "disagree": 0}, "mean_difference": 0.0267, "mean_absolute_difference_as_percent_of_the_mean_size": 0.3, "mean_absolute_difference_in_changes_between_members_as_percent_of_their_mean_size": 0.6}, "PBEsol against r²SCAN+rVV10": {"on_each_member's_sign": {"agree": 6, "disagree": 0}, "on_each_pair's_order": {"agree": 15, "disagree": 0}, "mean_difference": 0.678, "mean_absolute_difference_as_percent_of_the_mean_size": 6.4, "mean_absolute_difference_in_changes_between_members_as_percent_of_their_mean_size": 2.4}, "LDA against r²SCAN+rVV10": {"on_each_member's_sign": {"agree": 6, "disagree": 0}, "on_each_pair's_order": {"agree": 15, "disagree": 0}, "mean_difference": 0.417, "mean_absolute_difference_as_percent_of_the_mean_size": 3.9, "mean_absolute_difference_in_changes_between_members_as_percent_of_their_mean_size": 2.5}, "HSE06 against r²SCAN+rVV10": {"on_each_member's_sign": {"agree": 6, "disagree": 0}, "on_each_pair's_order": {"agree": 15, "disagree": 0}, "mean_difference": 0.00833, "mean_absolute_difference_as_percent_of_the_mean_size": 0.1, "mean_absolute_difference_in_changes_between_members_as_percent_of_their_mean_size": 0.8}}}, {"quantity": "the wurtzite phase's e33, in C/m²", "methods_and_checks": ["DFT, for one domain at 0 K, from structures that the learned potential PET-MAD proposed. Each functional has its own relaxations. Against measurements, the constants e of stress-free cells in r²SCAN+rVV10 had errors of −13 to +24% (14 values) in AlN and its alloys."], "members": [{"member": "n = 0 (Al48N48)", "r²SCAN+rVV10": 1.51, "r²SCAN": 1.46, "PBEsol": 1.59, "LDA": 1.64, "HSE06": 1.53}, {"member": "n = 2 (Al46Yb2N48)", "r²SCAN+rVV10": 1.59, "r²SCAN": 1.54, "PBEsol": 1.66, "LDA": 1.72, "HSE06": 1.61}, {"member": "n = 4 (Al44Yb4N48)", "r²SCAN+rVV10": 1.72, "r²SCAN": 1.67, "PBEsol": 1.79, "LDA": 1.87, "HSE06": 1.74}, {"member": "n = 8 (Al40Yb8N48)", "r²SCAN+rVV10": 1.86, "r²SCAN": 1.81, "PBEsol": 1.94, "LDA": 2.02, "HSE06": 1.88}, {"member": "n = 12 (Al36Yb12N48)", "r²SCAN+rVV10": 2.02, "r²SCAN": 1.96, "PBEsol": 2.11, "LDA": 2.2, "HSE06": 2.02}, {"member": "n = 16 (Al32Yb16N48)", "r²SCAN+rVV10": 2.19, "r²SCAN": 2.12, "PBEsol": 2.27, "LDA": 2.37, "HSE06": 2.18}], "agreement": {"margin": 0.015, "all methods": {"on_each_member's_sign": {"agree": 6, "disagree": 0}, "on_each_pair's_order": {"agree": 15, "disagree": 0}}, "r²SCAN against r²SCAN+rVV10": {"on_each_member's_sign": {"agree": 6, "disagree": 0}, "on_each_pair's_order": {"agree": 15, "disagree": 0}, "mean_difference": -0.055, "mean_absolute_difference_as_percent_of_the_mean_size": 3.0, "mean_absolute_difference_in_changes_between_members_as_percent_of_their_mean_size": 2.7}, "PBEsol against r²SCAN+rVV10": {"on_each_member's_sign": {"agree": 6, "disagree": 0}, "on_each_pair's_order": {"agree": 15, "disagree": 0}, "mean_difference": 0.0783, "mean_absolute_difference_as_percent_of_the_mean_size": 4.3, "mean_absolute_difference_in_changes_between_members_as_percent_of_their_mean_size": 2.7}, "LDA against r²SCAN+rVV10": {"on_each_member's_sign": {"agree": 6, "disagree": 0}, "on_each_pair's_order": {"agree": 15, "disagree": 0}, "mean_difference": 0.155, "mean_absolute_difference_as_percent_of_the_mean_size": 8.5, "mean_absolute_difference_in_changes_between_members_as_percent_of_their_mean_size": 8.5}, "HSE06 against r²SCAN+rVV10": {"on_each_member's_sign": {"agree": 6, "disagree": 0}, "on_each_pair's_order": {"agree": 15, "disagree": 0}, "mean_difference": 0.0117, "mean_absolute_difference_as_percent_of_the_mean_size": 0.8, "mean_absolute_difference_in_changes_between_members_as_percent_of_their_mean_size": 4.3}}}, {"quantity": "the wurtzite phase's d33 with its plane clamped, in pm/V", "methods_and_checks": ["DFT, for one domain at 0 K, from structures that the learned potential PET-MAD proposed. Each functional has its own relaxations. Against measurements, the constants d of stress-free cells in r²SCAN+rVV10 had errors of −22 to +28% (9 values) in AlN and its alloys."], "members": [{"member": "n = 0 (Al48N48)", "r²SCAN+rVV10": 3.92, "r²SCAN": 3.81, "PBEsol": 4.48, "LDA": 4.43, "HSE06": 4.02}, {"member": "n = 2 (Al46Yb2N48)", "r²SCAN+rVV10": 4.45, "r²SCAN": 4.32, "PBEsol": 5.06, "LDA": 5.03, "HSE06": 4.56}, {"member": "n = 4 (Al44Yb4N48)", "r²SCAN+rVV10": 5.22, "r²SCAN": 5.07, "PBEsol": 5.94, "LDA": 5.91, "HSE06": 5.35}, {"member": "n = 8 (Al40Yb8N48)", "r²SCAN+rVV10": 6.43, "r²SCAN": 6.23, "PBEsol": 7.33, "LDA": 7.32, "HSE06": 6.57}, {"member": "n = 12 (Al36Yb12N48)", "r²SCAN+rVV10": 7.73, "r²SCAN": 7.5, "PBEsol": 8.8, "LDA": 8.81, "HSE06": 7.8}, {"member": "n = 16 (Al32Yb16N48)", "r²SCAN+rVV10": 9.62, "r²SCAN": 9.3, "PBEsol": 10.92, "LDA": 10.91, "HSE06": 9.71}], "agreement": {"margin": 0.05, "all methods": {"on_each_member's_sign": {"agree": 6, "disagree": 0}, "on_each_pair's_order": {"agree": 15, "disagree": 0}}, "r²SCAN against r²SCAN+rVV10": {"on_each_member's_sign": {"agree": 6, "disagree": 0}, "on_each_pair's_order": {"agree": 15, "disagree": 0}, "mean_difference": -0.19, "mean_absolute_difference_as_percent_of_the_mean_size": 3.1, "mean_absolute_difference_in_changes_between_members_as_percent_of_their_mean_size": 3.5}, "PBEsol against r²SCAN+rVV10": {"on_each_member's_sign": {"agree": 6, "disagree": 0}, "on_each_pair's_order": {"agree": 15, "disagree": 0}, "mean_difference": 0.86, "mean_absolute_difference_as_percent_of_the_mean_size": 13.8, "mean_absolute_difference_in_changes_between_members_as_percent_of_their_mean_size": 13.3}, "LDA against r²SCAN+rVV10": {"on_each_member's_sign": {"agree": 6, "disagree": 0}, "on_each_pair's_order": {"agree": 15, "disagree": 0}, "mean_difference": 0.84, "mean_absolute_difference_as_percent_of_the_mean_size": 13.5, "mean_absolute_difference_in_changes_between_members_as_percent_of_their_mean_size": 14.2}, "HSE06 against r²SCAN+rVV10": {"on_each_member's_sign": {"agree": 6, "disagree": 0}, "on_each_pair's_order": {"agree": 15, "disagree": 0}, "mean_difference": 0.107, "mean_absolute_difference_as_percent_of_the_mean_size": 1.7, "mean_absolute_difference_in_changes_between_members_as_percent_of_their_mean_size": 1.2}}}, {"quantity": "the wurtzite phase's thickness coupling kt², in %", "methods_and_checks": ["DFT, for one domain at 0 K, from structures that the learned potential PET-MAD proposed. Each functional has its own relaxations. Against measurements, the coupling of stress-free cells in r²SCAN+rVV10 had errors of −4 to +94% (7 values) in AlN and its alloys."], "members": [{"member": "n = 0 (Al48N48)", "r²SCAN+rVV10": 6.8, "r²SCAN": 6.4, "PBEsol": 7.6, "LDA": 7.9, "HSE06": 7.1}, {"member": "n = 2 (Al46Yb2N48)", "r²SCAN+rVV10": 7.7, "r²SCAN": 7.3, "PBEsol": 8.5, "LDA": 9.0, "HSE06": 8.0}, {"member": "n = 4 (Al44Yb4N48)", "r²SCAN+rVV10": 9.2, "r²SCAN": 8.7, "PBEsol": 10.1, "LDA": 10.7, "HSE06": 9.5}, {"member": "n = 8 (Al40Yb8N48)", "r²SCAN+rVV10": 11.1, "r²SCAN": 10.5, "PBEsol": 12.2, "LDA": 12.9, "HSE06": 11.4}, {"member": "n = 12 (Al36Yb12N48)", "r²SCAN+rVV10": 13.1, "r²SCAN": 12.4, "PBEsol": 14.5, "LDA": 15.3, "HSE06": 13.2}, {"member": "n = 16 (Al32Yb16N48)", "r²SCAN+rVV10": 16.0, "r²SCAN": 15.1, "PBEsol": 17.5, "LDA": 18.4, "HSE06": 16.0}], "agreement": {"margin": 0.15, "all methods": {"on_each_member's_sign": {"agree": 6, "disagree": 0}, "on_each_pair's_order": {"agree": 15, "disagree": 0}}, "r²SCAN against r²SCAN+rVV10": {"on_each_member's_sign": {"agree": 6, "disagree": 0}, "on_each_pair's_order": {"agree": 15, "disagree": 0}, "mean_difference": -0.583, "mean_absolute_difference_as_percent_of_the_mean_size": 5.5, "mean_absolute_difference_in_changes_between_members_as_percent_of_their_mean_size": 5.5}, "PBEsol against r²SCAN+rVV10": {"on_each_member's_sign": {"agree": 6, "disagree": 0}, "on_each_pair's_order": {"agree": 15, "disagree": 0}, "mean_difference": 1.08, "mean_absolute_difference_as_percent_of_the_mean_size": 10.2, "mean_absolute_difference_in_changes_between_members_as_percent_of_their_mean_size": 8.6}, "LDA against r²SCAN+rVV10": {"on_each_member's_sign": {"agree": 6, "disagree": 0}, "on_each_pair's_order": {"agree": 15, "disagree": 0}, "mean_difference": 1.72, "mean_absolute_difference_as_percent_of_the_mean_size": 16.1, "mean_absolute_difference_in_changes_between_members_as_percent_of_their_mean_size": 14.8}, "HSE06 against r²SCAN+rVV10": {"on_each_member's_sign": {"agree": 6, "disagree": 0}, "on_each_pair's_order": {"agree": 15, "disagree": 0}, "mean_difference": 0.217, "mean_absolute_difference_as_percent_of_the_mean_size": 2.0, "mean_absolute_difference_in_changes_between_members_as_percent_of_their_mean_size": 3.3}}}, {"quantity": "the wurtzite phase's C33, in GPa", "methods_and_checks": ["DFT, for one domain at 0 K, from structures that the learned potential PET-MAD proposed. Each functional has its own relaxations. Against measurements, the stiffness of stress-free cells in r²SCAN+rVV10 had errors of −16 to +14% (19 values) in AlN and its alloys."], "members": [{"member": "n = 0 (Al48N48)", "r²SCAN+rVV10": 384.0, "r²SCAN": 384.0, "PBEsol": 354.0, "LDA": 371.0, "HSE06": 381.0}, {"member": "n = 2 (Al46Yb2N48)", "r²SCAN+rVV10": 356.0, "r²SCAN": 356.0, "PBEsol": 328.0, "LDA": 343.0, "HSE06": 353.0}, {"member": "n = 4 (Al44Yb4N48)", "r²SCAN+rVV10": 329.0, "r²SCAN": 329.0, "PBEsol": 302.0, "LDA": 315.0, "HSE06": 325.0}, {"member": "n = 8 (Al40Yb8N48)", "r²SCAN+rVV10": 289.0, "r²SCAN": 290.0, "PBEsol": 265.0, "LDA": 276.0, "HSE06": 286.0}, {"member": "n = 12 (Al36Yb12N48)", "r²SCAN+rVV10": 261.0, "r²SCAN": 261.0, "PBEsol": 239.0, "LDA": 249.0, "HSE06": 258.0}, {"member": "n = 16 (Al32Yb16N48)", "r²SCAN+rVV10": 227.0, "r²SCAN": 228.0, "PBEsol": 208.0, "LDA": 217.0, "HSE06": 224.0}], "agreement": {"margin": 1.5, "all methods": {"on_each_member's_sign": {"agree": 6, "disagree": 0}, "on_each_pair's_order": {"agree": 15, "disagree": 0}}, "r²SCAN against r²SCAN+rVV10": {"on_each_member's_sign": {"agree": 6, "disagree": 0}, "on_each_pair's_order": {"agree": 15, "disagree": 0}, "mean_difference": 0.333, "mean_absolute_difference_as_percent_of_the_mean_size": 0.1, "mean_absolute_difference_in_changes_between_members_as_percent_of_their_mean_size": 0.7}, "PBEsol against r²SCAN+rVV10": {"on_each_member's_sign": {"agree": 6, "disagree": 0}, "on_each_pair's_order": {"agree": 15, "disagree": 0}, "mean_difference": -25.0, "mean_absolute_difference_as_percent_of_the_mean_size": 8.1, "mean_absolute_difference_in_changes_between_members_as_percent_of_their_mean_size": 6.8}, "LDA against r²SCAN+rVV10": {"on_each_member's_sign": {"agree": 6, "disagree": 0}, "on_each_pair's_order": {"agree": 15, "disagree": 0}, "mean_difference": -12.5, "mean_absolute_difference_as_percent_of_the_mean_size": 4.1, "mean_absolute_difference_in_changes_between_members_as_percent_of_their_mean_size": 2.1}, "HSE06 against r²SCAN+rVV10": {"on_each_member's_sign": {"agree": 6, "disagree": 0}, "on_each_pair's_order": {"agree": 15, "disagree": 0}, "mean_difference": -3.17, "mean_absolute_difference_as_percent_of_the_mean_size": 1.0, "mean_absolute_difference_in_changes_between_members_as_percent_of_their_mean_size": 0.5}}}]}